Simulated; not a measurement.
{"formula": "Ca3Ti2O7", "space_group": "Pbcn", "property": "Bader charges", "method": {"name": "r²SCAN, with Bader's analysis of the density", "program": "our DFT code", "known_error": "In our tests on over 100 crystals, our DFT code's and VASP's mean charges of an element differed by 0.01 e in the median, and by about 0.3 e at most, in perchlorates, where our DFT code's match a calculation with all the electrons."}, "notes": ["Sites are numbered by element in the order of the structure's list, and are given only where an element's atoms differ by 0.05 e or more.", "A Bader charge is not an oxidation state: in a salt it's usually smaller, and in an alloy it also counts how the atoms share the space.", "Our own script averages the atoms' charges, and gives any maximum of the density on a bond between two like atoms of a non-metal or metalloid to those atoms.", "The remaining notes are on the crystal's structure and ground state.", "The gap in r²SCAN is typically 20 to 30% too narrow, by our tests."], "structure": {"cell": {"a": 19.368, "b": 5.44, "c": 5.439}, "sites": [["Ca", "4c", 0, 0.245, 0.25], ["Ca", "8d", 0.1874, 0.2598, 0.2068], ["Ti", "8d", 0.0998, 0.2521, 0.7318], ["O", "4c", 0, 0.8155, 0.25], ["O", "8d", 0.0857, 0.4633, 0.0376], ["O", "8d", 0.1111, 0.04, 0.4594], ["O", "8d", 0.1978, 0.3119, 0.7671]], "relaxed_in": "r²SCAN", "starting_structure": "a calculated one from the Open Quantum Materials Database"}, "values": {"mean_charges_e": {"Ca": 1.59, "Ti": 2.32, "O": -1.35}, "charges_of_unlike_sites_e": {"O1": -1.33, "O2": -1.33, "O3": -1.33, "O4": -1.39}, "mean_basin_volumes_Å3": {"Ca": 11.8, "Ti": 6.7, "O": 13.5}}, "ground_state": {"method": "r²SCAN", "program": "our DFT code", "energy_above_hull_meV_per_atom": 13, "magnetic_order": "none"}, "run_times": {"this_property": ["Our DFT code, r²SCAN single point with Bader charges (48 atoms, 64 k-points): 25 s on 16 vCPUs (AMD EPYC)."]}}